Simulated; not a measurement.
{"formula": "CaCu4Ag8", "space_group": "I4/mmm", "property": "relaxed structure and formation energy", "method": {"name": "r²SCAN", "program": "dft", "known_error": "On alloys and other crystals with few anions or none in our tests, it missed measured formation enthalpies by 0.05 eV per atom and volumes by 1.5% on average. Its competing phases and elements may have used any of our builds. Put on one zero, their energies agreed within 0.13 meV per atom in nine of ten, but about one magnetic run in fifty ended in another state."}, "notes": ["A learned potential took the relaxation's first steps, and DFT finished it. No distortion of lower symmetry was looked for, except any that an order of spins or orbitals brings, so the crystal may be unstable against one.", "The hull is built from a list of measured and predicted phases of these elements, in the same method. Most of those were relaxed by a learned potential and then loosely by DFT, which in a few left the potential's cell as it was.", "In our tests the cohesive energies of 22 transition metals missed by 0.4 eV per atom on average, and a compound carries its elements' errors in proportion.", "The states at the Fermi level are averaged over about 0.1 eV.", "A label such as Ag1 counts that element's sites, in the structure's order.", "The formation energy is relative to fcc Ca, fcc Cu and fcc Ag.", "Our list of phases has no other structure of this formula, so none was compared."], "values": {"formation_energy_eV_per_atom": -0.037, "energy_above_hull_meV_per_atom": 39, "cohesive_energy_eV_per_atom": 3.16, "band_gap_eV": 0.0, "states_at_fermi_level_per_eV_per_atom": 0.29, "unenhanced_sommerfeld_coefficient_mJ_per_K2_per_mol_of_atoms": 0.68, "density_g_per_cm3": 8.89, "volume_Å3_per_atom": 16.62, "magnetic_order": "none", "dimensions_of_bonding": 3, "is_polar": false, "nearest_neighbours_Å": {"Cu–Cu": 2.55, "Cu–Ag": 2.65, "Ca–Ag": 3.2}, "neighbours": {"Ca": "12 Ag (4 at 3.20 and 8 at 3.25 Å) and 8 Cu at 3.49 Å", "Cu": "2 Cu at 2.55 Å, 8 Ag (4 at 2.65 and 4 at 2.78 Å) and 2 Ca at 3.49 Å [icosahedron]", "Ag1": "4 Cu at 2.78 Å, 9 Ag at 2.79 to 3.23 Å and 1 Ca at 3.20 Å", "Ag2": "4 Cu at 2.65 Å, 6 Ag (2 at 2.82, 2 at 2.84 and 2 at 2.94 Å) and 2 Ca at 3.25 Å [distorted icosahedron]"}, "lowest_mixture_of_other_formulas": [{"formula": "Ca2Ag7", "space_group": "Cmcm", "share_of_atoms": 0.346, "formation_energy_eV_per_atom": -0.218, "structure_is_from": "the Materials Project"}, {"formula": "Ag", "share_of_atoms": 0.346}, {"formula": "Cu", "share_of_atoms": 0.308}], "energy_above_that_mixture_meV_per_atom": 39}, "structure": {"cell": {"a": 9.2, "c": 5.105}, "sites": [["Ca", "2a", 0, 0, 0], ["Cu", "8f", 0.25, 0.25, 0.25], ["Ag", "8i", 0.3481, 0, 0], ["Ag", "8j", 0.2816, 0.5, 0]], "relaxed_in": "r²SCAN", "before_relaxation": {"source": "a calculated one from the Alexandria database", "space_group": "I4/mmm", "cell": {"a": 9.379, "c": 5.124}, "sites": [["Ca", "2a", 0, 0, 0], ["Cu", "8f", 0.25, 0.25, 0.25], ["Ag", "8i", 0.3488, 0, 0], ["Ag", "8j", 0.2829, 0.5, 0]]}}, "notes_on_the_results": {"notes": ["No lower state came from starting with parallel spins."]}, "run_times": {"relaxation_and_ground_state": ["The learned potential PET-MAD, first guess at the structure, which DFT may not use (13 atoms): 11 s on 4 vCPUs (AMD EPYC).", "r²SCAN single point, 5 runs (13 atoms): from 13 s (160 k-points, light settings) to 59 s (500 k-points) on 4 vCPUs (Intel Xeon), summing to 2.3 min.", "r²SCAN relaxation, 2 runs (13 atoms, 4 steps): 13 s (160 k-points) and 25 s (500 k-points) on 16 vCPUs (Intel Xeon).", "r²SCAN single point with band energies (13 atoms, 256 k-points, bands at 129 k-points): 10 s on 16 vCPUs (AMD EPYC).", "Together these used 23 vCPU-minutes."]}}